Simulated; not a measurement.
{"formula": "HgCdTe2", "space_group": "Pmn2_1", "property": "quasiparticle band gap", "method": {"name": "G₀W₀ from r²SCAN, without phonons or spin–orbit coupling, but for the values that name the coupling", "program": "dft", "known_error": "In our tests on 16 semiconductors with heavy atoms, none an oxide, G₀W₀ from r²SCAN missed the measured band gap by 0.2 eV on average without spin–orbit coupling, and by 0.13 with it."}, "notes": ["For the gap with spin–orbit coupling, each band edge is moved as the coupling moves it in r²SCAN.", "The DFT code gives the quasiparticle levels, and our own scripts extrapolate them in plane waves and k-points and interpolate them onto a denser mesh of k-points.", "The remaining notes are on the crystal's structure and ground state.", "The ground state's two gaps alone don't show whether spin–orbit coupling has inverted the bands."], "structure": {"cell": {"a": 4.604, "b": 7.965, "c": 7.568}, "sites": [["Hg", "2a", 0, 0.0829, 0], ["Cd", "2a", 0, 0.4177, 0.4997], ["Te", "2a", 0, 0.0841, 0.3739], ["Te", "2a", 0, 0.4173, 0.8729]], "relaxed_in": "r²SCAN+rVV10", "starting_structure": "a calculated one from the Alexandria database"}, "values": {"band_gap_eV": 0.67, "gap_type": "direct", "valence_top_at": "Γ", "conduction_bottom_at": "Γ", "least_direct_gap_eV": 0.67, "numerical_error_eV": 0.06, "quasiparticle_weight_at_valence_top": 0.72, "quasiparticle_weight_at_conduction_bottom": 0.74, "gap_between_the_same_states_in_r²SCAN_eV": 0.34, "gap_between_the_same_states_with_bare_exchange_eV": 5.1, "band_gap_with_spin_orbit_eV": 0.44, "least_direct_gap_with_spin_orbit_eV": 0.44}, "ground_state": {"method": "r²SCAN+rVV10", "program": "dft", "energy_above_hull_meV_per_atom": 9, "band_gap_eV": 0.31, "band_gap_with_spin_orbit_eV": 0.08, "magnetic_order": "none"}, "notes_on_the_results": {"notes": ["G₀W₀ starts from r²SCAN without rVV10, whose gap on this structure is 0.34 eV.", "On 54 k-points, with the screening and the empty bands cut off at 100 eV, G₀W₀'s gap is an unconverged 0.62 eV. Extrapolating the mesh, from 18 and 54 points, changes that by +0.02 eV. Extrapolating the basis, by runs with harder PAW files and cutoffs of up to 260 eV on a coarser mesh, and by a remainder that is fitted to higher cutoffs in small cells, changes it by +0.03 eV. The numerical error is about ±0.06 eV, mostly from the basis.", "With the coupling, r²SCAN's least direct gap is 0.10 eV. Its bands are taken not to be inverted, since the states on the gap's two sides don't exchange their weights on the elements."]}, "run_times": {"this_property": ["G₀W₀@r²SCAN quasiparticle energies with their ground state, 4 runs (8 atoms): from 11 s (2 k-points, 702 bands, 100 eV screening cutoff) to 59 s (18 k-points, 702 bands, 100 eV screening cutoff) on 4 vCPUs (AMD EPYC), summing to 2.0 min.", "G₀W₀@r²SCAN quasiparticle energies with their ground state, 2 runs (8 atoms): 42 s (2 k-points, 2,714 bands, 260 eV screening cutoff) and 52 s (54 k-points, 702 bands, 100 eV screening cutoff) on 16 vCPUs (AMD EPYC).", "r²SCAN+rVV10 single point with band energies, 2 runs (8 atoms, 90 k-points): 13 s (bands at 1 k-point) and 18 s (bands at 17 k-points) on 4 vCPUs (AMD EPYC).", "r²SCAN single point, 2 runs (8 atoms): 10 s (45 k-points) and 20 s (144 k-points) on 4 vCPUs.", "r²SCAN single point with band energies (8 atoms, 90 k-points, bands at 111 k-points): 14 s on 16 vCPUs (AMD EPYC).", "r²SCAN single point with band energies, 2 runs (8 atoms, 90 k-points, bands at 4 k-points): 15 to 18 s each on 4 vCPUs (AMD EPYC).", "r²SCAN+SOC single point with band energies, 2 runs (8 atoms, 54 k-points): 16 s (bands at 8 k-points) and 20 s (with a search for the band edges over many further k-points) on 16 vCPUs (AMD EPYC).", "r²SCAN single point with band energies, 2 runs (8 atoms): 10 s (90 k-points, bands at 1 k-point) and 15 s (54 k-points, bands at 8 k-points) on 4 vCPUs (AMD EPYC).", "Together these used 54 vCPU-minutes."]}}